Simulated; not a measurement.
{"formula": "CoFeS3", "space_group": "Cmc2_1", "property": "Bader charges", "method": {"name": "r²SCAN, with Bader's analysis of the density", "program": "our DFT code", "known_error": "In our tests on over 100 crystals, our DFT code's and VASP's mean charges of an element differed by 0.01 e in the median, and by about 0.3 e at most, in perchlorates, where our DFT code's match a calculation with all the electrons."}, "notes": ["Sites are numbered by element in the order of the structure's list, and are given only where an element's atoms differ by 0.05 e or more.", "A Bader charge is not an oxidation state: in a salt it's usually smaller, and in an alloy it also counts how the atoms share the space.", "Our own script averages the atoms' charges, and gives any maximum of the density on a bond between two like atoms of a non-metal or metalloid to those atoms.", "Electrons between the atoms, as in an electride, count as an atom's unless the density has a maximum there.", "The remaining notes are on the crystal's structure and ground state.", "Without a U, r²SCAN can turn an insulating sulfide or selenide with moments into a metal, as r²SCAN did GaV₄S₈ in our tests, though most such metals had no gap in HSE06 either.", "r²SCAN can give a metal moments that are too large, or that the real one lacks, and can choose the wrong order."], "structure": {"cell": {"a": 3.312, "b": 17.487, "c": 4.623}, "sites": [["Co", "4a", 0, 0.0226, 0], ["Fe", "4a", 0, 0.3266, 0.0095], ["S", "4a", 0, 0.1341, 0.2157], ["S", "4a", 0, 0.2105, 0.8112], ["S", "4a", 0, 0.4446, 0.1977]], "relaxed_in": "r²SCAN", "starting_structure": "a calculated one from the Alexandria database"}, "values": {"mean_charges_e": {"Co": 0.63, "Fe": 0.83, "S": -0.49}, "charges_of_unlike_sites_e": {"S1": -0.4, "S2": -0.42, "S3": -0.63}, "mean_basin_volumes_Å3": {"Co": 9.6, "Fe": 9.1, "S": 16.1}}, "ground_state": {"method": "r²SCAN", "program": "our DFT code", "energy_above_hull_meV_per_atom": 118, "magnetic_order": "antiferromagnetic"}, "run_times": {"this_property": ["Our DFT code, r²SCAN single point with Bader charges (20 atoms, 320 k-points, spin-polarised): 1.7 min on 16 vCPUs (AMD EPYC)."]}}